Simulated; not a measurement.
{"formula": "TlReO4", "space_group": "P2_1/c", "property": "Bader charges", "method": {"name": "r²SCAN, with Bader's analysis of the density", "program": "our DFT code", "known_error": "In our tests on over 100 crystals, our DFT code's and VASP's mean charges of an element differed by 0.01 e in the median, and by about 0.3 e at most, in perchlorates, where our DFT code's match a calculation with all the electrons."}, "notes": ["A Bader charge is not an oxidation state: in a salt it's usually smaller, and in an alloy it also counts how the atoms share the space.", "Our own script averages the atoms' charges, and gives any maximum of the density on a bond between two like atoms of a non-metal or metalloid to those atoms.", "The values leave out spin–orbit coupling.", "The remaining notes are on the crystal's structure and ground state.", "The gap in r²SCAN is typically 20 to 30% too narrow, by our tests."], "structure": {"cell": {"a": 17.46, "b": 13.103, "c": 5.685, "beta": 90.58}, "sites": [["Tl", "4e", 0.0792, 0.1294, 0.4747], ["Tl", "4e", 0.2458, 0.6307, 0.9887], ["Tl", "4e", 0.4153, 0.1237, 0.4934], ["Re", "4e", 0.0832, 0.6126, 0.5305], ["Re", "4e", 0.2501, 0.1244, 0.9834], ["Re", "4e", 0.4166, 0.6279, 0.4935], ["O", "4e", 0.0097, 0.692, 0.4386], ["O", "4e", 0.077, 0.59, 0.8305], ["O", "4e", 0.0776, 0.4995, 0.3749], ["O", "4e", 0.1703, 0.6706, 0.4736], ["O", "4e", 0.1818, 0.2039, 0.8583], ["O", "4e", 0.2106, 0.0561, 0.2127], ["O", "4e", 0.2823, 0.0411, 0.7691], ["O", "4e", 0.3269, 0.1953, 0.0883], ["O", "4e", 0.3481, 0.7045, 0.3597], ["O", "4e", 0.374, 0.5547, 0.7097], ["O", "4e", 0.4566, 0.5492, 0.2828], ["O", "4e", 0.4885, 0.7015, 0.6192]], "relaxed_in": "r²SCAN", "starting_structure": "a measured one from the Crystallography Open Database"}, "values": {"mean_charges_e": {"Tl": 0.9, "Re": 2.92, "O": -0.95}, "mean_basin_volumes_Å3": {"Tl": 28.6, "Re": 11.4, "O": 17.1}}, "ground_state": {"method": "r²SCAN", "program": "our DFT code", "energy_above_hull_meV_per_atom": 0, "magnetic_order": "none"}, "run_times": {"this_property": ["Our DFT code, r²SCAN single point with Bader charges (72 atoms, 42 k-points): 1.7 min on 16 vCPUs (Intel Xeon)."]}}